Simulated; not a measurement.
{"formula": "NaScSnBr6", "space_group": "P-31c", "property": "relaxed structure and formation energy", "method": {"name": "r²SCAN+rVV10", "program": "dft"}, "notes": ["A learned potential took the relaxation's first steps, and DFT finished it. No distortion of lower symmetry was looked for, except any that an order of spins or orbitals brings, so the crystal may be unstable against one.", "The values with spin–orbit coupling rest on a further run, with no atom moved. All the others leave it out.", "The hull is built from a list of measured and predicted phases of these elements, in the same method. Most of those were relaxed by a learned potential and then loosely by DFT, which in a few left the potential's cell as it was.", "In our tests the cohesive energies of 22 transition metals missed by 0.4 eV per atom on average, and a compound carries its elements' errors in proportion.", "Through its 6 Br, Na shares edges with 3 Sc, and corners with 6 Sn. Through its 6 Br, Sc shares edges with 3 Na, and corners with 6 Sn. Through its 6 Br, Sn shares corners with 6 Na and 6 Sc.", "Our list of phases has no other structure of this formula, so none was compared.", "The gap of a halide in r²SCAN+rVV10 is typically 25 to 35% too narrow, by our tests."], "values": {"formation_energy_eV_per_atom": -1.506, "energy_above_hull_meV_per_atom": 40, "cohesive_energy_eV_per_atom": 3.47, "band_gap_eV": 2.24, "gap_is_direct": false, "least_direct_gap_eV": 2.45, "density_g_per_cm3": 4.05, "volume_Å3_per_atom": 30.36, "magnetic_order": "none", "formation_energy_with_spin_orbit_eV_per_atom": -1.499, "band_gap_with_spin_orbit_eV": 2.21, "least_direct_gap_with_spin_orbit_eV": 2.39, "dimensions_of_bonding": 3, "is_polar": false, "nearest_neighbours_Å": {"Sc–Br": 2.66, "Na–Br": 2.88, "Sn–Br": 2.97}, "neighbours": {"Na": "6 Br at 2.88 Å [NaBr₆ octahedron, angles 81 to 94°]", "Sc": "6 Br at 2.66 Å [ScBr₆ octahedron]", "Sn": "6 Br at 2.97 Å [SnBr₆ octahedron, angles 86 to 94°]", "Br": "1 Sc at 2.66 Å, 1 Na at 2.88 Å and 1 Sn at 2.97 Å"}, "lowest_mixture_of_other_formulas": [{"formula": "ScBr3", "space_group": "R-3", "share_of_atoms": 0.444, "formation_energy_eV_per_atom": -1.954, "structure_is_by_analogy": true}, {"formula": "SnBr2", "space_group": "Pnma", "share_of_atoms": 0.333, "formation_energy_eV_per_atom": -0.832, "structure_is_from": "the Materials Project"}, {"formula": "NaBr", "space_group": "Fm-3m", "share_of_atoms": 0.222, "formation_energy_eV_per_atom": -1.8, "structure_is_from": "the Materials Project"}], "energy_above_that_mixture_meV_per_atom": 40}, "structure": {"cell": {"a": 7.086, "c": 12.569}, "sites": [["Na", "2c", "1/3", "2/3", 0.25], ["Sc", "2d", "2/3", "1/3", 0.25], ["Sn", "2b", 0, 0, 0], ["Br", "12i", 0.0247, 0.3645, 0.6276]], "relaxed_in": "r²SCAN+rVV10", "before_relaxation": {"source": "a calculated one from the Alexandria database", "space_group": "P-31c", "cell": {"a": 7.224, "c": 12.781}, "sites": [["Na", "2c", "1/3", "2/3", 0.25], ["Sc", "2d", "2/3", "1/3", 0.25], ["Sn", "2b", 0, 0, 0], ["Br", "12i", 0.03, 0.3648, 0.6289]]}}, "notes_on_the_results": {"notes": ["The formation energy is relative to bcc Na, hcp Sc (ferromagnetic in r²SCAN+rVV10, unlike the real metal; the moments lower that metal by about 40 meV per Sc atom), grey Sn and solid Br₂.", "No moments survive from a start with parallel spins.", "The band gap is indirect, from Γ to M. The least direct gap lies at Γ."], "on_the_method": {"known_error": "On compounds with a large volume per atom in our tests, it missed measured formation enthalpies by 0.06 eV per atom and volumes by 1.7% on average. Its competing phases and elements may have used any of our builds. Put on one zero, their energies agreed within 0.13 meV per atom in nine of ten, but about one magnetic run in fifty ended in another state."}}, "run_times": {"relaxation_and_ground_state": ["The learned potential PET-MAD, first guess at the structure, which DFT may not use (18 atoms): 13 s on 4 vCPUs (Intel Xeon).", "r²SCAN+rVV10 single point, 3 runs (18 atoms): from 12 s (18 k-points) to 30 s (32 k-points, spin-polarised) on 4 vCPUs (Intel Xeon), summing to 57 s.", "r²SCAN+rVV10 relaxation (18 atoms, 32 k-points, 5 steps): 9 s on 16 vCPUs (AMD EPYC).", "r²SCAN+rVV10 single point with band energies, 2 runs (18 atoms, 32 k-points): 5 s (bands at 9 k-points) and 10 s (bands at 25 k-points) on 16 vCPUs (Intel Xeon).", "r²SCAN+rVV10+SOC single point with band energies (18 atoms, 18 k-points, bands at 9 k-points): 9 s on 16 vCPUs (Intel Xeon).", "Together these used 13 vCPU-minutes."]}}